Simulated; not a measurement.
{"formula": "Mg4CuGa", "space_group": "C2/c", "property": "orbital make-up of the electronic states", "method": {"name": "r²SCAN, with Löwdin's projections of the states", "program": "our DFT code", "known_error": "In our tests on 61 crystals, our DFT code and VASP agreed within 0.05 eV on a centre and 1 point on a share nine times in ten, but another choice of orbitals often changes a share by 10 to 60% of itself, and typically moves a centre by 0.1 eV, or by 0.3 for an early metal's d and 0.7 for a metal's p."}, "notes": ["Our DFT code projects the states on free atoms' orbitals, made orthogonal by Löwdin's method, and our own script averages over energy, so counts and shares are approximate.", "A shell's centre is the mean energy of the middle 80% of its filled states, over all its element's atoms, and its marks are the means around their 10% and 90% points. Its count includes its share of the bonds, so a formally empty shell has one too.", "Energies are from the Fermi level, and states are counted down to −12 eV, or −17 for Ga 4s and Ga 4p. A shell may have gaps between its marks, so its centre is a mean and needn't be a level. Weight in a distant band can pull a mark far out, and the centre too.", "Densities of states are of both spins, and are converged to about 5%, except beside narrow peaks and in dips. Those at the Fermi level are averaged over about 0.1 eV, so beside a steep edge they take in its tail."], "caution": "Some of these results are doubtful; see the notes after them.", "values": {"filled_shells": {"Cu 3d": {"electrons_per_atom": 9.8, "centre_eV": -3.51, "lower_mark_eV": -4.1, "upper_mark_eV": -2.7}, "Ga 4s": {"electrons_per_atom": 1.7, "centre_eV": -6.24, "lower_mark_eV": -8.2, "upper_mark_eV": -2.3}, "Ga 4p": {"electrons_per_atom": 3.7, "centre_eV": -2.42, "lower_mark_eV": -4.9, "upper_mark_eV": -0.6}}, "states_at_the_fermi_level_per_eV_per_atom": 0.35, "mean_states_per_eV_per_atom_in_ranges_from_the_fermi_level": {"−1.5 to 0 eV": 0.35, "−0.3 to 0 eV": 0.33, "0 to 0.3 eV": 0.36, "0 to 1.5 eV": 0.34}, "shares_at_the_fermi_level_percent": {"Ga 4p": 26, "Ga 4s": 3, "Cu 3d": 3, "the rest": 67}, "states_at_the_fermi_level_per_eV_per_atom_of_its_element": {"Cu 3d": 0.061, "Ga 4s": 0.071, "Ga 4p": 0.56}}, "structure": {"cell": {"a": 7.933, "b": 12.23, "c": 5.121, "beta": 111.37}, "sites": [["Mg", "8f", 0.1147, 0.1782, 0.0662], ["Mg", "8f", 0.2034, 0.4223, 0.3379], ["Cu", "4e", 0, 0.0027, 0.25], ["Ga", "4e", 0, 0.6274, 0.25]], "relaxed_in": "r²SCAN", "starting_structure": "a calculated one from the Alexandria database"}, "ground_state": {"method": "r²SCAN", "program": "our DFT code", "energy_above_hull_meV_per_atom": 46, "magnetic_order": "none"}, "notes_on_the_results": {"notes": ["Within 1.5 eV of the Fermi level the density of states, per eV and atom and averaged over about 0.1 eV, is highest (0.38) at the lower end of that range. Within 1.5 eV of the Fermi level it is lowest (0.29) at +0.70 eV.", "The rest of the states lies in shells that aren't named, such as most elements' outer s, or in no orbital, as between the atoms. At the Fermi level it is so large that the named shells are a poor description. Most metals' empty p shells aren't projected on, so their neighbours' counts and shares take in part of that weight.", "The remaining notes are on the crystal's structure and ground state.", "Another structure of this formula, one from Alexandria in space group I422, lies 22 meV per atom below the crystal."]}, "run_times": {"this_property": ["Our DFT code, r²SCAN single point with density of states (12 atoms, 288 k-points, 1,694-point k-mesh for the density of states): 73 s on 16 vCPUs (Intel Xeon)."]}}